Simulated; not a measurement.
{"formula": "K5InBr6", "space_group": "C2/m", "property": "Bader charges", "method": {"name": "r²SCAN+rVV10, with Bader's analysis of the density", "program": "our DFT code", "known_error": "In our tests on over 100 crystals, our DFT code's and VASP's mean charges of an element differed by 0.01 e in the median, and by about 0.3 e at most, in perchlorates, where our DFT code's match a calculation with all the electrons."}, "notes": ["A Bader charge is not an oxidation state: in a salt it's usually smaller, and in an alloy it also counts how the atoms share the space.", "Our own script averages the atoms' charges, and gives any maximum of the density on a bond between two like atoms of a non-metal or metalloid to those atoms.", "The remaining notes are on the crystal's structure and ground state.", "The gap of a halide in r²SCAN+rVV10 is typically 25 to 35% too narrow, by our tests."], "values": {"mean_charges_e": {"K": 0.84, "In": 0.71, "Br": -0.82}, "mean_basin_volumes_Å3": {"K": 21.9, "In": 32.4, "Br": 46.5}}, "structure": {"cell": {"a": 8.022, "b": 13.887, "c": 8.015, "beta": 109.48}, "sites": [["K", "2a", 0, 0, 0], ["K", "4g", 0, 0.3352, 0], ["K", "4h", 0, 0.1672, 0.5], ["In", "2d", 0, 0.5, 0.5], ["Br", "4i", 0.2472, 0, 0.7504], ["Br", "8j", 0.2479, 0.168, 0.248]], "relaxed_in": "r²SCAN+rVV10", "starting_structure": "a calculated one from the Alexandria database"}, "ground_state": {"method": "r²SCAN+rVV10", "program": "our DFT code", "energy_above_hull_meV_per_atom": 13, "magnetic_order": "none"}, "run_times": {"this_property": ["Our DFT code, r²SCAN+rVV10 single point with Bader charges (12 atoms, 96 k-points): 13 s on 16 vCPUs (Intel Xeon)."]}}